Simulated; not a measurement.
{"formula": "BeO", "crystal": "BeO", "space_group": "P6_3mc", "property": "how much a point defect lowers the lattice thermal conductivity", "of": {"defect": "P on O's site", "site": "2b (0.3333, 0.6667, 0.3779)", "charge": 0, "unpaired_electrons": 1, "guest's_distance_from_that_site_in_r²SCAN_Å": 0.07, "masses_amu": {"P": 31.0, "O": 16.0}, "1e20_per_cm3_as_percent_of_the_atoms": 0.069}, "series": ["Defects on O's site in BeO, at a charge of 0, as scatterers of heat", "P on O's site in BeO, at each charge, as a scatterer of heat", "P on O's site in different crystals, at a charge of 0, as a scatterer of heat"], "method": {"programs": "VASP 6.6.1 for the forces, phono3py 4.13 for three-phonon scattering and the Boltzmann equation, FourPhonon 1.3 for four-phonon scattering, and our own scripts for the sum over the three lowest branches, isotope scattering (by Tamura's formula), relaxations, force constants and T-matrix", "steps": ["The defect's spin and starting structure were taken from a separate search of ours in VASP, among several structures.", "It was relaxed in r²SCAN in supercells of 72 and 192 sites, and from r²SCAN's structure in HSE06 and in PBEsol in 72, each at that method's own lattice constants, with its spin held. Since one k-point can distort a defect in the small supercell, r²SCAN relaxed it there with 3 symmetric ones, and the force that one alone then leaves was taken out of the other two methods' relaxations. Its distances and stretching constants are given for the large supercell in r²SCAN, and for the small one in the other two. ", "In each of those, force constants were calculated for the guest and its first neighbours, and for any far-moved or spin-bearing atoms and their neighbours, by moves of ±0.02 Å, with symmetry used for equivalent atoms. In r²SCAN's small supercell that was done for the nearest 18 atoms, out to about the second neighbours, and every method takes the outer ones' part from there. HSE06 and PBEsol take the change from the small supercell to the large one from r²SCAN. Further out, to about 7 Å, the change in the force constants comes from the defect's strain and the pure crystal's third-order constants.", "Each phonon's rate of scattering is the T-matrix's, which holds to all orders for one defect in an endless crystal (after Mingo and others, 2010). It's averaged over the defect's orientations, multiplied by the concentration, and added to the phonon's other rates. A rate that is given for a frequency is a weighted mean over the phonons within about 12% of it, each scaled to it as the fourth power (or within about 20% and as the square, for the pure crystal's). So near a sharp resonance it can be far from the rate at that very frequency. Mass and bonds interfere, so their separate parts don't add up to the whole. A resonance here is a frequency at which one scattering channel's phase shift rises through an odd multiple of π/2, where that channel scatters as strongly as it can. It may be sharp or very broad, and is counted only if the shift goes on by at least 0.1π before it falls back. The shifts are found with the crystal's spectrum smoothed over about 0.2% of its highest frequency, so a resonance that needs a sharper feature of that spectrum, such as a flat band's edge, isn't counted. In 200 tests on coarser grids of frequencies and wavevectors, 96% gave the same result within 3%. In the others the lowest resonance moved by up to 60%, or was found on only one grid.", "The pure crystal was relaxed in each method, at 0 K and with no thermal expansion. HSE06's was relaxed in r²SCAN with the hybrid's change in the forces and stress added, as found in a supercell of 72 atoms.", "Its harmonic force constants come from moving each atom by ±0.02 Å, in r²SCAN in a supercell of 192 atoms. HSE06's and PBEsol's are those, plus the method's own difference from r²SCAN in 72 atoms. Each supercell has one k-point, away from Γ, and a cutoff of 420 eV. The dipoles' long-range part has VASP's Born charges in PBEsol, and the electronic permittivity in r²SCAN from our DFT code. It's multiplied by 0.97 in HSE06 and 0.87 in PBEsol, as fitted to their distant force constants.", "Its third- and fourth-order constants were fitted to the forces in small, randomly shaken supercells, in r²SCAN and in PBEsol. HSE06 has no fit of its own. It takes r²SCAN's, with the third order multiplied by 1.06, the ratio of the two methods' cubic forces in one shaken supercell.", "The conductivity is the lattice's alone, with three-phonon, four-phonon and natural isotope scattering, and is a mean over directions unless one is named. Relaxation times were summed over a mesh of 10,625 wavevectors, except in the three lowest branches, which our own script summed over 6,000 distinct ones that crowd towards Γ. There the three- and four-phonon rates are interpolated, with the three-phonon ones near Γ calculated on meshes two and four times as fine. For longer waves than were calculated, both are taken to fall as the square of the frequency. What the full solution of the Boltzmann equation adds to the relaxation times' result was taken from a mesh of 2,025 wavevectors, and the tunnelling between branches was added."], "known_error": "This method missed our pass mark against measurements at 300 K. For 11 impurities that give few free carriers, r²SCAN's added thermal resistivity is typically off by a factor of 1.6, either way, where the mark was 1.5. The worst three are off by 2.5 to 3, and the conductivity itself typically by 22%. Of 21 pairs of their samples that differ clearly, 15 are in the right order. A twelfth impurity gave no result. No oxide is in that check. The change in the force constants is cut off beyond the nearest atoms, in every method alike. Against r²SCAN's own forces for a frozen sound wave, on ten dopants, that put the bonds' part of the scattering off by about 10% in the middle of the acoustic band, and by a typical factor of 1.5 (2.7 at worst) at the lowest frequencies tested, either way. Against published calculations of 12 defects, r²SCAN's added resistivity is within 40% for nine. For three shallow dopants it's about two to four times smaller than theirs, which we haven't explained."}, "results": {"r²SCAN": {"mean_conductivity_at_300_K_W_per_m_K": {"pure": 348, "1e17 per cm³": 347, "1e18 per cm³": 339, "1e19 per cm³": 279, "1e20 per cm³": 122, "1e21 per cm³": 28.9}, "defects_per_cm3_that_lower_it_by": {"a tenth": 4.3e+18, "half": 4.8e+19}, "with_1e20_defects_per_cm3": {"fall_at_300_K_percent": 65, "added_thermal_resistivity_at_300_K_m_K_per_kW": 5.3, "conductivity_at_300_K_with_part_of_the_scattering_W_per_m_K": {"the change of mass alone": 251, "the change of the bonds alone": 130}, "other_conductivities_W_per_m_K": {"across c, at 300 K": {"pure": 346, "with_defects": 114}, "along c, at 300 K": {"pure": 353, "with_defects": 137}, "at 200 K": {"pure": 692, "with_defects": 143}, "at 400 K": {"pure": 228, "with_defects": 106}, "at 600 K": {"pure": 131, "with_defects": 80.0}, "with boundaries that limit free paths to 20 nm, at 300 K": {"pure": 55.0, "with_defects": 38.5}, "with boundaries that limit free paths to 100 nm, at 300 K": {"pure": 155, "with_defects": 73.0}, "with boundaries that limit free paths to 1000 nm, at 300 K": {"pure": 291, "with_defects": 103}}, "below_which_half_of_the_heat_is_carried_by_relaxation_times_at_300_K": {"frequency_THz": {"pure": 11}, "free_path_nm": {"pure": 87}}, "mean_scattering_rates_of_phonons_at_300_K_per_ns": {"3 THz": {"by_the_defects": 20, "by_their_mass_alone": 0.15, "by_their_bonds_alone": 18, "in_the_pure_crystal": 11}, "4 THz": {"by_the_defects": 130, "by_their_mass_alone": 0.51, "by_their_bonds_alone": 100, "in_the_pure_crystal": 22}, "6 THz": {"by_the_defects": 230, "by_their_mass_alone": 3.7, "by_their_bonds_alone": 200, "in_the_pure_crystal": 56}, "8 THz": {"by_the_defects": 270, "by_their_mass_alone": 21, "by_their_bonds_alone": 170, "in_the_pure_crystal": 85}, "12 THz": {"by_the_defects": 140, "by_their_mass_alone": 40, "by_their_bonds_alone": 130, "in_the_pure_crystal": 73}, "16 THz": {"by_the_defects": 150, "by_their_mass_alone": 45, "by_their_bonds_alone": 130, "in_the_pure_crystal": 89}}}, "lowest_resonance": {"frequency_THz": 4.9}, "the_guest's_neighbours": [{"to": "2 Be", "distance_Å": 1.94, "stretching_constant_eV_per_Å2": 11.0}, {"to": "1 Be", "distance_Å": 1.95, "stretching_constant_eV_per_Å2": 12.5}, {"to": "1 Be", "distance_Å": 2.04, "stretching_constant_eV_per_Å2": 7.3}], "O's_neighbours_in_the_pure_crystal": [{"to": "3 Be", "distance_Å": 1.64, "stretching_constant_eV_per_Å2": 5.0}, {"to": "1 Be", "distance_Å": 1.65, "stretching_constant_eV_per_Å2": 4.6}], "principal_stiffnesses_against_moving_that_atom_alone_eV_per_Å2": {"P": [18.1, 23.2, 27.0], "O in the pure crystal": [20.6, 20.6, 20.6]}}, "HSE06": {"no_result": "Its distortion in HSE06 is much like r²SCAN's, but turned or mirrored. So the force constants that HSE06 takes from r²SCAN don't fit its own, and no values are given."}, "PBEsol": {"no_result": "Its distortion in PBEsol is much like r²SCAN's, but turned or mirrored. So the force constants that PBEsol takes from r²SCAN don't fit its own, and no values are given."}}, "agreement": "Fewer than two methods gave a result, so there's nothing to compare.", "structure": {"host": {"cell_in_Å": {"r²SCAN": {"a": 2.693, "c": 4.374}, "HSE06": {"a": 2.684, "c": 4.36}, "PBEsol": {"a": 2.694, "c": 4.376}}, "sites_in_r²SCAN": [["Be", "2b", 0.3333, 0.6667, 0.0001], ["O", "2b", 0.3333, 0.6667, 0.3779]], "starting_structure": "a measured one from the Crystallography Open Database"}, "the_guest's_place_in_r²SCAN_as_fractions_of_the_cell": [0.351, 0.677, 0.365], "nearby_atoms_in_r²SCAN_in_Å_from_the_guest_with_x_along_a_and_y_in_the_plane_of_a_and_b": [["P", 0.0, 0.0, 0.0], ["Be", -0.1, 1.8, 0.72], ["Be", -0.03, -0.02, -1.95], ["Be", 1.51, -0.99, 0.72], ["Be", -1.64, -0.96, 0.74], ["O", 2.71, -0.05, 0.06], ["O", 1.32, 2.37, 0.06], ["Be", -0.02, -0.02, 2.74], ["O", 1.37, -0.84, -2.26], ["O", -0.04, 1.6, -2.26], ["O", -2.78, -0.04, 0.06], ["O", -1.43, -0.83, -2.25], ["O", -1.42, -2.4, 0.06], ["O", -1.44, 2.42, 0.06], ["O", 1.38, -2.46, 0.06], ["O", 1.38, -0.85, 2.34], ["O", -0.04, 1.61, 2.34], ["O", -1.43, -0.83, 2.32]]}, "notes": {"on all the methods": ["These values are for this defect alone, spread at random, with no clusters or precipitates. The higher concentrations may be far more than the crystal can dissolve.", "Scattering by the defect's spin, or by its hopping between equivalent distortions, is left out.", "In r²SCAN the defect has less symmetry in the small supercell than in the large one. So where HSE06 and PBEsol split neighbours or stiffnesses that are alike in r²SCAN, that's probably their small supercell's doing.", "Spin–orbit coupling is left out.", "In r²SCAN, the added resistivity at 1e20 per cm³ changes by 1.1% without the finest mesh of wavevectors, by relaxation times, and by 18% if the second neighbours' own force constants come from the strain alone. So the change in the bonds reaches far, and some of it probably lies beyond the atoms that were moved.", "In the small supercell, one k-point leaves a force of up to 0.26 eV/Å in r²SCAN on the structure that was relaxed with several. So the defect feels its periodic images strongly there, and the other methods' differences from r²SCAN are less sure.", "The pure crystal's own force constants and scattering rates were calculated once beforehand, in 112 core-hours, which the runs below leave out."]}, "run_times": ["r²SCAN relaxation in VASP, 2 runs (72 to 192 atoms): 909 to 1,137 s each on 32 vCPUs (AMD EPYC, Intel Xeon).", "r²SCAN relaxation in VASP (72 atoms): 76 s on 16 vCPUs (AMD EPYC).", "r²SCAN force constants in VASP, 3 runs (72 atoms): 1,131 to 2,920 s each on 16 vCPUs (AMD EPYC, Intel Xeon).", "the change in the force constants, and the supercell's stability, 5 runs: 2 s each on 4 vCPUs (AMD EPYC).", "r²SCAN force constants in VASP, 8 runs (192 atoms): 765 to 1,767 s each on 32 vCPUs (AMD EPYC, Intel Xeon).", "the T-matrix, and the Boltzmann equation in phono3py, 2 runs: 166 to 298 s each on 16 vCPUs (AMD EPYC).", "the scattering's phase shifts, for any resonances, 2 runs: 65 to 109 s each on 16 vCPUs (AMD EPYC, Intel Xeon).", "HSE06 relaxation in VASP, 3 runs (72 atoms): 415 to 1,620 s each on 16 vCPUs (AMD EPYC).", "HSE06 single point, with the orbitals' phases, in VASP (72 atoms): 168 s on 16 vCPUs (Intel Xeon).", "HSE06 force constants in VASP, 3 runs (72 atoms): 1,388 to 2,217 s each on 16 vCPUs (AMD EPYC).", "PBEsol relaxation in VASP (72 atoms): 431 s on 16 vCPUs (AMD EPYC).", "PBEsol force constants in VASP (72 atoms): 1,062 s on 16 vCPUs (AMD EPYC).", "the T-matrix, and the Boltzmann equation in phono3py, with no result: 25 s on 16 vCPUs (AMD EPYC)."]}